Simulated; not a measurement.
{"formula": "ZrPdGa", "space_group": "P6_3/mmc", "property": "electric field gradients and quadrupole couplings", "method": {"name": "r²SCAN", "program": "our DFT code", "known_error": "In our tests on 74 crystals, none a known magnet or with a U, 83 quadrupole couplings lay typically 10% from the measured ones, but small ones can be far off, and in four salts with nearly degenerate d orbitals Fe's Mössbauer splittings were mostly 1.6 to 3 times too large."}, "notes": ["The gradients are for atoms at rest. Vzz is the tensor's principal value of largest size. A coupling is the size of eQVzz/h, for the isotope's tabulated quadrupole moment Q (Stone, IAEA, INDC(NDS)-0833, 2021).", "The gradient at Pd is what is left of large parts that cancel. In our repeats of gradients over 0.3 × 10²¹ V/m² that passed our other checks, our DFT code's and VASP's sizes differed by over a quarter at 3 of 36 sites of Pd and 12 of 55 of Pt.", "The gradients are those of the magnetic state, whose order, uneven filling of the orbitals or slight distortion can give a site a gradient or an asymmetry that the structure's symmetry forbids. Where it makes a site's atoms differ, the largest is given. An NQR line leaves out the hyperfine field of that order, which would split it."], "caution": "Some of these results are doubtful; see the notes after them.", "structure": {"cell": {"a": 4.486, "c": 5.887}, "sites": [["Zr", "2a", 0, 0, 0], ["Pd", "2c", "1/3", "2/3", 0.25], ["Ga", "2d", "1/3", "2/3", 0.75]], "relaxed_in": "r²SCAN", "starting_structure": "a calculated one from the Alexandria database"}, "values": {"sites": {"Zr": {"Vzz_1e21_V_per_m2": -2.02, "asymmetry": 0.02, "isotope": "91Zr", "quadrupole_coupling_size_MHz": 8.58, "highest_NQR_line_MHz": 2.57}, "Pd": {"Vzz_1e21_V_per_m2": 9.71, "asymmetry": 0.01, "isotope": "105Pd", "quadrupole_coupling_size_MHz": 155, "highest_NQR_line_MHz": 46.5}, "Ga": {"Vzz_1e21_V_per_m2": 10.6, "asymmetry": 0.0, "Vzz_axis": "along c", "isotope": "69Ga", "quadrupole_coupling_size_MHz": 44.0, "highest_NQR_line_MHz": 22.0}}}, "ground_state": {"method": "r²SCAN", "program": "our DFT code", "energy_above_hull_meV_per_atom": 46, "magnetic_order": "antiferromagnetic", "kind_of_order_is_decided_in_this_method": false}, "notes_on_the_results": {"notes": ["By Löwdin's projections, Ga's p orbital along the axis of Vzz holds 0.73 electrons, and the two across it 0.92 each on average. These counts move charge from anions to cations, so they compare only between sites with like neighbours, and to about 0.03 electron. In our tests an imbalance of under 0.2 electron followed the gradient poorly.", "At Zr and Pd, a coarser mesh of k-points may change the gradient by up to a quarter, or by 0.04 × 10²¹ V/m² where it is small.", "The remaining notes are on the crystal's structure and ground state.", "The crystal lies 46 meV per atom above another structure of this formula, one built by analogy with a form of HfPdGe, in space group P2_1/m.", "The magnetic order is undecided, since the lowest states are too close to rank with confidence. Only some starts reach its moments, and DFT often gives such a metal moments that the real one lacks, so this one's may not be real."]}, "run_times": {"this_property": ["Our DFT code, r²SCAN single point with electric field gradients, 2 runs (12 atoms, spin-polarised): 83 s (540 k-points) and 3.4 min (1,080 k-points) on 16 vCPUs (Intel Xeon).", "Our DFT code, r²SCAN single point (12 atoms, 864 k-points, spin-polarised): 51 s on 16 vCPUs (AMD EPYC).", "Together these used 90 vCPU-minutes."]}}